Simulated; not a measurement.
{"step": "WHCp2* → WCp2* + H*", "abbreviations": {"Cp": "cyclopentadienyl, C5H5"}, "face": "W(110)", "about": "Part of a network of reactions for the thermal atomic layer deposition of W on itself. The slab was cut from the crystal at rev-vdW-DF2's lattice (a = 3.172 Å), and is 6.7 Å thick, with its lowest 50% of atoms held. In rev-vdW-DF2's tests of this slab with Cl, CO and an adatom, a finer k-mesh than the energies' moved an energy of adsorption by up to 0.04 eV (2.1%), a wider cell (where the site was the same) by 0.010 eV (0.5%), and more held layers by 0.02 eV (0.8%), where the percentages are of those energies' mean size.", "method": "Plane-wave PAW DFT in our DFT code. rev-vdW-DF2 made the structures and vibrations, from starts that learned potentials proposed, and r²SCAN+rVV10, optB88-vdW and RPBE are single points on those structures. optB88-vdW is close kin to rev-vdW-DF2, so their agreement shows little, and RPBE has no dispersion, so it binds large fragments too weakly. A star marks what is adsorbed. Each fragment is alone in its cell on a clean face, where a film that grows is crowded and rough. Energies are electronic, with no zero-point energy unless they say so. The slab is W100, with its lowest 50 atoms held, in a cell of 1.78 nm² by 25 Å, with a dipole correction. Its k-mesh is 2×2 shifted for structures and 3×3 shifted for energies, which are extrapolated from a Gaussian smearing of 0.2 eV. Each energy had a search for lower electronic states. rev-vdW-DF2's also tested for a magnet, and the other methods have spin only where it found one. Wavenumbers are with the slab held still, so by the reduced mass the stretch of a bond to one of its atoms is too low, by up to about half where that atom is much the lighter. Reactants and products are each at their lowest found, and apart, from runs that aren't among those timed here. Atoms count as bonded within 1.22 times the sum of their covalent radii plus 0.1 Å, and hollows of different stacking aren't told apart.", "search": "The learned potential PET-MAD began 18 scans and 40 guesses with the bonds half made, and refined the lowest, which it also tried at 24 other places. Another learned potential climbed from 32 copies of the lowest tops. DFT tried 3 of the lowest paths, and a lower one may exist. Moves between sites and conformers are taken to be faster than the step. One calculator jumped between all these structures, which is the likely cause of any warning on its trajectory's energy.", "known_errors": ["Against 15 barriers of small molecules on Ru, Rh, Ir and NiAl, derived from measurements (three are those of functionals that match molecular beams, one of them RPBE), the mean absolute error was 0.41 eV (46% of the mean size) in rev-vdW-DF2, 0.50 (55%) in r²SCAN+rVV10, 0.35 (39%) in optB88-vdW and 0.16 (18%) in RPBE. On average rev-vdW-DF2 put the 7 from the gas 0.56 eV (77%) too low, the 5 splittings on the surface 0.29 eV (31%) too low and the 3 recombinations 0.28 eV (22%) too high. In rev-vdW-DF2, 29 differences between them of over 0.2 eV (0.87 on average) were 58% off, and 86% had the right sign. So rev-vdW-DF2 missed our pass mark (0.2 eV and 25%, with differences under 50% off and 85% right in sign). RPBE met it. Trends between faces are barely tested. No measured case had a halogen, a precursor or a large ligand, or was on Mo or a silicide.", "In all 26 whole reactions that were checked against tabulated enthalpies (of metal halides, carbonyls and RuO₄), all four methods put the way from the gaseous precursor to the film too far uphill, by a mean 1.6 to 1.9 eV a molecule (47% to 57% of the mean size). Their spread doesn't show this error, and how it's shared among the steps is unknown.", "A random 162 steps were searched again on PET-MAD alone, about three times as hard and from another seed. In rev-vdW-DF2 its top was over 0.1 eV lower (about 14% of a typical barrier) in 24, and that much higher in 11. Only 10 of the lower ones were converged saddles that lead to the products, and those were at most 0.5 eV lower.", "As a test of the program alone, VASP made r²SCAN+rVV10 single points on the same structures for 1099 steps of smaller fragments without spin. Its barriers differed from our DFT code's by a mean 0.004 eV (0.6% of their mean size), and by at most 0.03."], "outcome": "The top is a saddle that was converged on DFT's forces, with a negative curvature along its mode. DFT relaxations from its two sides gave the structures before and after it. Those could stop at 0.05 eV/Å, so either may be a shelf and no true minimum.", "top_above_the_reactants_eV": {"rev-vdW-DF2": 0.14, "r²SCAN+rVV10": 0.14, "optB88-vdW": 0.18, "RPBE": 0.25, "range": "0.11 eV, 62% of their mean size (0.04 eV without RPBE)"}, "reaction_energy_eV": {"rev-vdW-DF2": -0.19, "r²SCAN+rVV10": -0.31, "optB88-vdW": -0.13, "RPBE": -0.13, "range": "0.18 eV, 95% of their mean size (0.18 eV without RPBE)", "signs": "agree"}, "rates": {"about": "By transition-state theory, at kT/h over the highest in free energy of the top and the two sides, with no tunnelling, diffusion or count of equivalent paths. Where two fragments meet, a constant is per site, and is to be multiplied by both coverages. The adsorbate's atoms vibrate harmonically on a rigid slab, with imaginary modes and those under 50 cm⁻¹ raised to that, which understates the entropy of what is loosely bound.", "°C": [200, 300, 400], "forward": {"rev-vdW-DF2_zero_point_change_to_the_top_eV": -0.09, "rev-vdW-DF2_prefactor_over_the_top_at_300_°C_per_s": "4.8e+12", "log10_rate_constant_per_s": {"rev-vdW-DF2": [12.1, 12.2, 12.4], "r²SCAN+rVV10": [12.1, 12.3, 12.4], "optB88-vdW": [11.6, 11.9, 12.0], "RPBE": [11.0, 11.3, 11.6], "range": [1.1, 1.0, 0.8], "range_without_RPBE": [0.5, 0.4, 0.4]}}, "backward": {"rev-vdW-DF2_zero_point_change_to_the_top_eV": -0.03, "rev-vdW-DF2_prefactor_over_the_top_at_300_°C_per_s": "9.6e+12", "log10_rate_constant_per_s": {"rev-vdW-DF2": [9.7, 10.3, 10.8], "r²SCAN+rVV10": [8.5, 9.3, 9.9], "optB88-vdW": [9.9, 10.5, 10.9], "RPBE": [9.3, 9.9, 10.4], "range": [1.4, 1.2, 1.0], "range_without_RPBE": [1.4, 1.2, 1.0]}}}, "in_rev-vdW-DF2": {"apart": {"WHCp2*": "W to 4 W; C to 2 W (×4); C to 1 W; H to 1 W", "WCp2*": "W to 4 W; C to 1 W (×4); C to 2 W; C to 3 W", "H*": "H to 3 W"}, "along_the_path": {"before": {"eV_against_the_top_on_the_structures_mesh": -0.14, "parting_W1–H22_Å": 1.84, "bonded": "W to 4 W; C to 2 W (×3); C to 1 W (×2); H to 1 W"}, "top": {"eV_against_the_top_on_the_structures_mesh": 0.0, "parting_W1–H22_Å": 2.36, "bonded": "W to 4 W; C to 1 W (×3); C to 2 W (×3); H to 2 W"}, "after": {"eV_against_the_top_on_the_structures_mesh": -0.23, "parting_W1–H22_Å": 3.47, "bonded": "W to 4 W; C to 1 W (×3); C to 2 W (×3); H to 3 W"}}, "at_the_top": {"bonds_to_the_slab_Å": {"W1–W(s)": [2.58, 2.64, 2.79, 3.09], "C4–W(s)": [2.64], "C12–W(s)": [2.39, 2.6], "C14–W(s)": [2.24], "C16–W(s)": [2.38, 2.62], "C18–W(s)": [2.2], "C20–W(s)": [2.26, 2.59], "H22–W(s)": [1.86, 2.1]}, "own_bonds_Å": {"W1–C2": 2.35, "W1–C4": 2.31, "C2–C4": 1.44, "W1–C6": 2.35, "C4–C6": 1.44, "W1–C8": 2.37, "C6–C8": 1.42, "W1–C10": 2.36, "C2–C10": 1.42, "C8–C10": 1.43, "C12–C14": 1.5, "C14–C16": 1.46, "W1–C18": 2.4, "C16–C18": 1.5, "C12–C20": 1.51, "C18–C20": 1.52}, "bader_charge_e": -1.47, "bader_charges_e": {"W1": 0.67, "C2": -0.12, "C4": -0.25, "C6": -0.13, "C8": -0.14, "C10": -0.15, "C12": -0.31, "C14": -0.23, "C16": -0.25, "C18": -0.41, "C20": -0.3}, "work_function_eV": {"clean": 5.04, "with_it": 4.05}, "d_band_centre_of_the_bonded_atoms_when_clean_eV": 0.01, "largest_move_of_a_slab_atom_Å": 0.14, "wavenumbers_cm-1": "407i 63 70 90 104 111 126 145 186 200 265 280 299 317 333 426 445 530 560 571 618 680 693 749 766 774 777 790 800 810 828 855 863 878 898 916 917 935 958 979 1007 1008 1022 1043 1085 1101 1172 1181 1208 1243 1257 1318 1341 1384 1390 1456 2680 2791 2998 3005 3017 3069 3125 3136 3145 3147", "structure_Å": "W1 0.00 0.00 2.04; C2 -0.75 1.79 3.36; H3 -0.41 2.81 3.18; C4 -1.87 1.16 2.74; H5 -2.69 1.70 2.18; C6 -2.00 -0.17 3.27; H7 -2.78 -0.88 3.03; C8 -0.93 -0.36 4.19; H9 -0.73 -1.28 4.75; C10 -0.16 0.84 4.25; H11 0.73 1.01 4.86; C12 4.09 -2.51 2.04; H13 4.96 -2.57 2.71; C14 3.07 -3.61 2.13; H15 3.27 -4.49 2.76; C16 1.74 -3.00 2.08; H17 0.87 -3.52 2.50; C18 1.85 -1.52 2.29; H19 1.49 -1.19 3.30; C20 3.31 -1.22 2.04; H21 3.71 -0.36 2.60; H22 1.94 1.20 1.46; W(s) -1.18 -1.27 0.06; W(s) -2.01 1.33 0.11; W(s) 1.57 -1.27 0.12; W(s) 0.75 1.46 0.05; W(s) 5.26 -3.77 0.08; W(s) 4.35 -1.24 0.04; W(s) 2.48 -3.88 -0.01; W(s) 3.46 1.41 0.01"}}, "notes": ["Whatever has over nine atoms other than H is in a wider cell than the rest. Each energy is taken against its own cell's clean slab."], "doubts": ["Some of these results are doubtful; see the notes after them."], "notes_on_the_results": {"doubts": ["WHCp2* has a ring that lies on the slab, and holds its W by only one carbon, so it's well on the way to splitting.", "WCp2* has a ring that lies on the slab, and holds its W by only one carbon, so it's well on the way to splitting."]}, "run_times": ["a search for a fragment's poses with the learned potential PET-MAD (122 atoms): 1,687 s on 16 vCPUs (Intel Xeon).", "a search for a step's saddles with the learned potential PET-MAD (122 atoms): 569 s on 16 vCPUs (AMD EPYC).", "rev-vdW-DF2 search for a saddle and its ends in our DFT code, with the learned potential PET-MAD choosing the steps (122 atoms): 2,285 s on 16 vCPUs (Intel Xeon).", "rev-vdW-DF2 relaxation of a slab in our DFT code (100 atoms): 89 s on 16 vCPUs (AMD EPYC).", "rev-vdW-DF2 single point on a slab in our DFT code, with a search for lower electronic states, 3 runs (100 to 122 atoms): 66 to 1,211 s each on 16 vCPUs (AMD EPYC, Intel Xeon).", "r²SCAN+rVV10 single point on a slab in our DFT code, with a search for lower electronic states, 2 runs (100 to 122 atoms): 385 to 904 s each on 16 vCPUs (AMD EPYC, Intel Xeon).", "optB88-vdW single point on a slab in our DFT code, with a search for lower electronic states, 2 runs (100 to 122 atoms): 130 to 637 s each on 16 vCPUs (AMD EPYC, Intel Xeon).", "RPBE single point on a slab in our DFT code, with a search for lower electronic states, 2 runs (100 to 122 atoms): 90 to 159 s each on 16 vCPUs (Intel Xeon).", "searches for saddles and their ends with a learned potential, and not DFT (122 atoms): 22 s on one shared H100.", "rev-vdW-DF2 force constants of an adsorbate by finite differences in our DFT code, 4 runs (122 atoms): 1,298 to 2,133 s each on 16 vCPUs (AMD EPYC, Intel Xeon)."]}